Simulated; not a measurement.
{"material": "R-3m B₁₃C₂(0001) on P4/mmm TiAl(101)", "family": "joints between two conductors", "design": {"substrate": "TiAl", "film": "B13C2", "fit": 1}, "method": "One abrupt interface between two stoichiometric slabs in vacuum, at 0 K, with the film strained to the substrate. Each crystal was relaxed beforehand in r²SCAN+rVV10 in VASP. The learned potential PET-MAD ranked its faces and endings, and with D3 chose the arrangement, and but for a ferromagnet set the film's thinning and inner displacements and each slab's far face, which DFT holds as they are. r²SCAN+rVV10 in our DFT code (PAW, 480 eV, dipole correction) relaxed up to 6 Å on each side of the interface, and the same atoms of each slab alone, for up to three pairs of endings. The values are those of the pair with the highest work of separation less what its two cuts cost in the potential.", "check_against_measurements": {"summary": "The works were compared with published values for 30 pairs. The 6 pairs of solid elements, whose values rest on estimated surface energies, were 0.27 J/m² off (root mean square), but the 24 of a metal on a carbide, nitride or boride, mostly measured as liquid drops and then raised by 28% (the median by which the solid metals' calculated surface energies exceed their liquids' measured surface tensions), were 1.3 J/m² too high on average, and their differences hardly beat predicting none (1.15 against 1.26 J/m²). The work functions of 41 faces, nearly all of elements, were 0.31 eV off, and 0.11 eV too low on average. Works between other compounds, and the distance, are unchecked. About a fifth of the library was added after this comparison: most of its magnets, ordered alloys and semimetals, every crystal of over 24 atoms, and those with Pr, Nd or a noble gas.", "properties": {"work of separation": {"bar": "missed, with an error in a change of 1.18 J/m², against a bar of 0.45 and 1.44 for predicting no change", "least_change_taken_as_resolved": "1.45 J/m²"}, "contact potential": {"bar": "missed, with an error in a change of 0.41 eV, against a bar of 0.30 and 0.82 for predicting no change", "least_change_taken_as_resolved": "0.45 eV"}}}, "known_limit": "Where a line on other endings gives only their values, their warnings weren't printed. Such an ending may have a field, charge in its bands, next to no gap or rearranged atoms, as about half of those in a test of junctions did.", "warnings": ["Nothing tests whether the two crystals would react, or whether this interface could be grown. Other faces, endings or oxygen contents can give very different values."], "substrate": {"formula": "TiAl", "space_group": "P4/mmm", "lattice_lengths_A": [2.806, 2.806, 4.061], "face": "(101)", "cells_in_the_ending": 1, "outer_planes_before_relaxing": "TiAl, TiAl at 2.3 Å", "bare_work_function_eV": 4.4}, "film": {"formula": "B13C2", "space_group": "R-3m", "lattice_lengths_A": [5.644, 5.644, 12.078], "face": "(0001)", "cells_in_the_ending": 1, "outer_planes_before_relaxing": "B, B₃ at 0.6 Å, B₃C at 1.6 Å, B₃C at 2.4 Å", "bare_work_function_eV": 5.28}, "fit": "1 cell of B₁₃C₂(0001) on 2 of TiAl(101), with [2-1-10] along [010], in 27.7 Å² and 65 atoms; the film is strained by +1.0% and −0.6% in the plane and +0.0% along its normal", "values": {"work_of_separation_J_per_m2": 4.47, "shortest_distance_across_A": 2.13, "contact_potential_eV": 0.88}, "standard_errors": {"work_of_separation_J_per_m2": 0.04, "contact_potential_eV": 0.04, "shortest_distance_across_A": 0.03}, "definitions": {"work_of_separation_J_per_m2": "The energy to part the interface into two relaxed slabs, with the film still strained.", "shortest_distance_across_A": "The shortest distance between an atom of the substrate and one of the film.", "contact_potential_eV": "The film's work function less the substrate's, on the bare faces that join.", "standard_errors": "Rough allowances for tied endings, a field in a slab or charge in r²SCAN's bands. They aren't statistical, and leave out the method's own error."}, "search": ["the learned potential PET-MAD, with D3's dispersion, relaxed 48 placings of 3 pairs of endings, and has a work of separation of 4.44 J/m² for this one", "TiAl ends, before relaxing and in one cell of its face, in TiAl, TiAl at 2.3 Å", "B₁₃C₂ ends, before relaxing and in one cell of its face, in B, B₃ at 0.6 Å, B₃C at 1.6 Å, B₃C at 2.4 Å"], "other_endings": ["in the same DFT with B₁₃C₂ ending in B₃, B at 0.6 Å, B₃ at 1.3 Å, B₃C at 2.3 Å, which ranks 0.16 J/m² behind: contact potential +0.96 eV and work of separation 4.38 J/m²", "in the same DFT with B₁₃C₂ ending in B₃, B₃C at 1.0 Å, B₃C at 1.7 Å, B₃ at 2.7 Å, which ranks 0.26 J/m² behind: contact potential +0.59 eV and work of separation 4.22 J/m²", "another pair of endings ties with the first, in this ranking or in the potential's alone, so its values could have come first"], "bonding": "shortest distance across 2.13 Å (B–Ti, the film's atom first); contacts within 1.17 times their covalent radii and 0.7 Å of both atoms' shortest: B–Ti 28.9 per nm² at 2.13–2.80 Å, B–Al 7.2 per nm² at 2.32 Å, C–Ti 3.6 per nm² at 2.47 Å", "structure": {"cell_A": [[-5.612, 0.0, 0.0], [-2.806, -4.936, 0.0], [0.0, 0.0, 35.84]], "symbols": "Ti Al Ti Al Ti Al Ti Al Ti Al Ti Al Ti Al Ti Al Ti Al Ti Al B B B C B B B B B B C B B B B B B B C B B B B B B C B B B B B B B C B B B B B B C B B B B", "substrate_atoms": 20, "positions_from_the_learned_potential_A": [[-5.61, -1.43, 7.09], [-4.21, -3.88, 6.97], [-5.61, -4.78, 9.37], [-4.21, -2.31, 9.35], [-5.61, -3.19, 11.66], [-4.21, -0.72, 11.66], [-5.61, -1.64, 13.89], [-4.24, -4.09, 13.96], [-2.7, -0.02, 16.53], [-4.2, -2.49, 16.25], [-2.81, -1.43, 7.09], [-7.02, -3.88, 6.97], [-2.81, -4.78, 9.37], [-1.4, -2.31, 9.35], [-2.81, -3.19, 11.66], [-1.4, -0.72, 11.66], [-2.81, -1.63, 14.02], [-6.98, -4.1, 13.94], [-5.58, -0.05, 16.12], [-7.02, -2.48, 16.23], [-4.08, -1.83, 28.86], [-3.27, -3.24, 28.87], [-2.45, -1.83, 28.86], [-6.07, -3.96, 28.08], [-7.39, -3.17, 27.96], [-3.27, -0.57, 27.96], [-4.76, -3.17, 27.96], [-4.74, -1.44, 27.32], [-3.27, -4.02, 27.33], [-1.8, -1.44, 27.32], [-0.46, -0.64, 27.01], [-2.35, -2.84, 26.27], [-3.27, -1.24, 26.27], [-4.19, -2.84, 26.28], [-0.46, -0.64, 25.57], [-6.98, -3.43, 24.96], [-3.27, -0.08, 24.96], [-5.16, -3.43, 24.96], [-0.46, -0.68, 24.15], [-4.63, -4.81, 23.88], [-6.07, -2.27, 23.88], [-7.53, -4.8, 23.88], [-1.91, -3.11, 23.28], [-3.28, -0.71, 23.27], [-4.63, -3.12, 23.27], [-3.27, -2.3, 23.0], [-5.18, -4.5, 22.2], [-6.08, -2.91, 22.19], [-6.98, -4.48, 22.24], [-3.16, -2.23, 21.58], [-1.38, -0.14, 20.88], [-6.05, -1.74, 20.86], [-5.18, -0.14, 20.98], [-3.19, -2.28, 20.13], [-4.56, -1.51, 19.85], [-3.27, -3.88, 19.93], [-1.84, -1.49, 19.75], [-4.69, -4.72, 19.16], [-5.99, -2.34, 19.16], [-7.35, -4.72, 19.43], [-6.05, -3.92, 18.83], [-5.01, -1.09, 18.19], [-3.16, -4.48, 18.29], [-1.17, -1.08, 18.06], [-7.17, -4.22, 17.75]], "relaxed_positions_A": [[-5.61, -1.43, 7.09], [-4.21, -3.88, 6.97], [-5.61, -4.78, 9.37], [-4.21, -2.31, 9.35], [-5.61, -3.19, 11.66], [-4.21, -0.72, 11.66], [-5.62, -1.64, 13.91], [-4.23, -4.08, 13.98], [-2.65, 0.01, 16.66], [-4.19, -2.46, 16.31], [-2.81, -1.43, 7.09], [-7.02, -3.88, 6.97], [-2.81, -4.78, 9.37], [-1.4, -2.31, 9.35], [-2.81, -3.19, 11.66], [-1.4, -0.72, 11.66], [-2.82, -1.62, 14.06], [-6.99, -4.08, 13.94], [-5.57, -0.06, 16.13], [-7.0, -2.45, 16.23], [-4.07, -1.8, 28.88], [-3.25, -3.21, 28.88], [-2.44, -1.8, 28.87], [-6.06, -3.93, 28.09], [-7.38, -3.14, 27.98], [-3.25, -0.54, 27.97], [-4.74, -3.14, 27.97], [-4.73, -1.41, 27.34], [-3.26, -3.99, 27.35], [-1.78, -1.41, 27.34], [-0.45, -0.61, 27.02], [-2.34, -2.81, 26.29], [-3.25, -1.21, 26.28], [-4.17, -2.81, 26.29], [-0.45, -0.61, 25.58], [-6.97, -3.4, 24.97], [-3.26, -0.05, 24.97], [-5.15, -3.4, 24.97], [-0.45, -0.66, 24.16], [-4.61, -4.78, 23.89], [-6.06, -2.24, 23.89], [-7.51, -4.77, 23.89], [-1.9, -3.08, 23.29], [-3.26, -0.69, 23.29], [-4.61, -3.09, 23.28], [-3.26, -2.27, 23.01], [-5.17, -4.47, 22.21], [-6.06, -2.88, 22.2], [-6.97, -4.45, 22.23], [-3.2, -2.26, 21.59], [-1.37, -0.11, 20.91], [-6.03, -1.72, 20.89], [-5.17, -0.12, 20.97], [-3.19, -2.28, 20.13], [-4.56, -1.49, 19.86], [-3.26, -3.88, 19.9], [-1.84, -1.49, 19.79], [-4.69, -4.72, 19.19], [-6.0, -2.33, 19.19], [-7.34, -4.7, 19.41], [-6.05, -3.91, 18.83], [-5.02, -1.1, 18.2], [-3.19, -4.48, 18.25], [-1.18, -1.1, 18.11], [-7.16, -4.21, 17.73]], "largest_force_eV_per_A": 0.045}, "run_times": ["structure search with the learned potential PET-MAD and D3 (65 atoms): 197 s on 16 vCPUs (AMD EPYC).", "r²SCAN+rVV10 relaxation of a slab in our DFT code, 7 runs (20 to 65 atoms): 24 to 106 s each on 16 vCPUs (AMD EPYC, Intel Xeon).", "r²SCAN+rVV10 single point of a slab in our DFT code, 7 runs (20 to 65 atoms): 12 to 101 s each on 16 vCPUs (AMD EPYC, Intel Xeon)."]}